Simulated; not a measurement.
{"formula": "InAs", "space_group": "F-43m", "property": "the phonon spectrum, its stability, and the vibrational entropy and zero-point energy", "method": {"name": "harmonic phonons, starting from the crystal as relaxed in r²SCAN+rVV10", "program": "dft", "settings": {"functional": "PBEsol"}, "run_in": "PBEsol", "as_run": ["The crystal was first relaxed again in that method, from 28.13 to 28.19 Å³ per atom. There it has lost its gap, so these are the phonons of another electronic state."], "by_quantity": ["standard entropy: PBEsol, harmonic, at 298 K, on the crystal relaxed again in that", "heat capacity: PBEsol, harmonic, at constant volume, at 298 K, on the crystal relaxed again in that", "highest phonon at Γ without LO–TO splitting: PBEsol, harmonic, on the crystal relaxed again in that"], "in_general": "Force constants come from frozen waves, after relaxing the crystal again if the functional is another, and the LO–TO splitting from Born charges. Anharmonicity is left out, so a structure that heat keeps stable can have imaginary modes. Soft modes depend strongly on the cell, and therefore on the functional. Nine in ten simple crystals' entropies lie within 6% of measured ones (76 tests; CRC Handbook; Robie and Hemingway, 1995). The DFT code gives the forces and Born charges. Our own scripts find the force constants and frequencies at the calculated wavevectors. phonopy interpolates between them, and the scripts sum over its modes."}, "notes": ["Dispersion: every mode's frequency in cm⁻¹ along three lines from Γ, in the reciprocal axes of the conventional cell, up to the wave that doubles the primitive cell. A point with * is interpolated."], "values": {"has_no_imaginary_phonon_by_PBEsol": true, "lowest_optical_phonon_at_Γ_(negative_if_imaginary)_by_PBEsol_in_cm⁻¹": 209, "highest_phonon_at_Γ_without_the_LO_shift_by_PBEsol_in_cm⁻¹": 209, "lowest_phonon_among_the_waves_that_double_the_cell_(negative_if_imaginary)_by_PBEsol_in_cm⁻¹": 41, "most_imaginary_phonon_(negative_or_0_if_there_is_none)_by_PBEsol_in_cm⁻¹": 0, "top_of_the_phonon_spectrum_by_PBEsol_in_cm⁻¹": 222, "mean_phonon_frequency_by_PBEsol_in_cm⁻¹": 142, "ratio_of_the_lowest_phonon_gap's_upper_edge_to_its_lower_(1_if_there_is_no_gap)_by_PBEsol": 1.08, "zero-point_energy_by_PBEsol_in_meV_per_atom": 26.5, "vibrational_entropy_at_298_K_by_PBEsol_in_J/(K·mol_of_atoms)": 39.2, "harmonic_heat_capacity_at_298_K_by_PBEsol_in_J/(K·mol_of_atoms)": 23.8}, "structure": {"cell": {"a": 6.083}, "sites": [["In", "4a", 0, 0, 0], ["As", "4c", 0.25, 0.25, 0.25]], "relaxed_in": "r²SCAN+rVV10", "starting_structure": "a measured one from the Crystallography Open Database"}, "notes_on_the_results": {"notes": ["Harmonic phonons with PBEsol, by frozen waves at 6 distinct wavevectors, interpolated by phonopy from a superlattice that is at least 12 Å across. The crystal was first relaxed again in that method, from 28.13 to 28.19 Å³ per atom. There it has lost its gap, so these are the phonons of another electronic state. The electrons are smeared by 0.15 eV, which weakens any anomaly that comes from the Fermi surface.", "Structure in PBEsol: {\"group\": \"F-43m\", \"cell\": {\"a\": 6.087}, \"sites\": [[\"In\", \"4a\", 0, 0, 0], [\"As\", \"4c\", 0.25, 0.25, 0.25]]} Neighbours: In has 4 As at 2.64 Å [InAs₄ tetrahedron]. As has 4 In at 2.64 Å.", "Stability: no mode is imaginary at the wavevectors that were calculated, and the interpolation finds none between them, though it can miss a weak instability to a uniform strain.", "At Γ the optical modes are at 209 (×3) cm⁻¹. The whole spectrum's top is 222 cm⁻¹.", "On the zone's boundary, where a wave doubles the cell, the lowest mode at each point is 41 cm⁻¹ at L and 48 cm⁻¹ at X. The softest has 64% of its kinetic energy on In and 36% on As, and moves the atoms mostly across the wavevector.", "Branches, with each element's share of their kinetic energy: 3 from 0 to 165 cm⁻¹ (72% In, 28% As); 3 from 177 to 222 cm⁻¹ (72% As, 28% In). The gap between them is 12 cm⁻¹ wide, and the frequency of its upper edge is 1.08 times that of its lower edge.", "The mean frequency is 142 cm⁻¹. By element it is 117 for In and 167 for As. At 298 K the root-mean-square displacement along one axis is 0.115 Å for In and 0.106 Å for As.", "The zero-point energy is 26.5 meV per atom, and the vibrational free energy, with it, is −40 meV per atom at 298 K, −193 at 600 K and −454 at 1000 K. At 298 K the entropy is 39.2 and the heat capacity at constant volume 23.8 J/(K·mol of atoms), which is 95% of 3R. These leave out anharmonicity, thermal expansion and the electrons' part.", "Along (ζ, 0, 0), ζ = 0: 0 (×3), 209 (×3); ζ = 1/4*: 29 (×2), 53, 208 (×2), 215; ζ = 1/2: 46 (×2), 99, 207 (×2), 220; ζ = 3/4*: 50 (×2), 138, 209 (×2), 210; ζ = 1: 48 (×2), 165, 192, 210 (×2).", "Along (ζ, ζ, 0), ζ = 0: as above; ζ = 1/4*: 35, 43, 71, 208, 211, 214; ζ = 1/2: 48, 67, 121, 194, 207, 221; ζ = 3/4*: 52, 67, 150, 182, 208, 220; ζ = 1: 48 (×2), 165, 192, 210 (×2).", "Along (ζ, ζ, ζ), ζ = 0: as above; ζ = 1/8*: 24 (×2), 47, 210 (×2), 211; ζ = 1/4*: 39 (×2), 91, 210 (×2), 211; ζ = 3/8*: 42 (×2), 129, 206, 210 (×2); ζ = 1/2: 41 (×2), 148, 200, 209 (×2)."]}, "run_times": {"this_calculation": ["PBEsol single point, 4 runs (2 atoms): from 1 s (6×6×6 k-mesh) to 1.8 min (16×16×16 k-mesh) on 4 vCPUs (Intel Xeon), summing to 2.6 min.", "PBEsol single point, 7 runs: from 20 s (4 atoms, 2,048 k-points) to 43 s (8 atoms, 1,024 k-points) on 16 vCPUs (Intel Xeon), summing to 3.8 min.", "PBEsol relaxation, 2 runs (2 atoms): 10 s (16×16×16 k-mesh, 2 steps) and 32 s (12×12×12 k-mesh, 4 steps) on 4 vCPUs (Intel Xeon).", "phonopy, phonon spectrum and thermal properties from given force constants (2 atoms): 2 s on 4 vCPUs (AMD EPYC).", "phonopy, phonon dispersion from given force constants (2 atoms): 2 s on 4 vCPUs (AMD EPYC).", "Together these used 74 vCPU-minutes."]}}